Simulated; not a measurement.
{"material": "amorphous Si₉₀Ge₁₀ oxide", "nominal_atomic_percent": {"Ge": 3.33, "O": 66.67, "Si": 30.0}, "how_its_cells_were_made": "The learned potential PET-MAD-S 1.6 cooled 6 melts of about 100 atoms (starting temperature 4200 to 4500 K) at 93 to 99 K/ps, with its pressure corrected to DFT's, to 45% of their starting temperature, and then to 300 K in a few ps. VASP, in r²SCAN+rVV10 without spin, then relaxed each glass's atoms and volume at 0 K. Springs kept the hot anions from pairing. So fast a quench leaves more disorder than a real glass has, and the composition may really crystallise or unmix.", "cell": "Number 3 of 6. One cell's values scatter about the glass's.", "atoms_in_the_cell": {"Ge": 3, "O": 66, "Si": 30}, "structure": {"method": "A learned potential's quench, last relaxed in r²SCAN+rVV10 by our DFT code.", "cubic_cell_side_angstrom": 11.295, "positions_angstrom": {"Ge": [[10.74, 3.27, 0.35], [7.83, 6.75, 4.22], [3.8, 2.69, 10.9]], "O": [[2.77, 2.03, 9.65], [11.04, 0.48, 3.36], [3.83, 6.19, 4.43], [10.15, 2.19, 1.57], [0.41, 11.13, 9.75], [8.49, 8.17, 9.76], [3.08, 2.3, 1.16], [2.87, 4.53, 2.5], [0.63, 1.8, 8.08], [9.75, 2.88, 4.05], [8.88, 6.88, 5.6], [2.09, 3.96, 7.91], [0.39, 6.74, 0.04], [4.43, 3.61, 4.37], [9.56, 0.63, 8.61], [6.18, 7.11, 4.65], [5.51, 2.29, 10.95], [8.15, 5.13, 3.61], [7.09, 2.87, 4.44], [2.07, 6.36, 6.71], [7.5, 0.01, 7.24], [2.04, 7.84, 2.51], [9.18, 7.23, 0.78], [11.02, 5.31, 6.19], [10.59, 2.36, 10.21], [2.96, 1.57, 7.03], [7.17, 0.5, 9.8], [1.01, 2.68, 2.97], [4.97, 11.14, 0.0], [0.71, 7.12, 4.59], [5.93, 10.17, 2.26], [10.32, 9.47, 11.16], [3.14, 7.05, 10.96], [9.43, 6.42, 7.98], [8.43, 10.71, 3.01], [4.0, 5.67, 8.33], [1.08, 3.83, 0.62], [4.26, 8.61, 9.04], [8.69, 4.34, 6.06], [1.87, 4.61, 4.84], [10.14, 9.87, 4.79], [11.06, 8.94, 2.71], [1.5, 6.25, 9.16], [10.89, 8.6, 8.77], [6.39, 8.97, 7.6], [7.85, 9.53, 0.66], [3.32, 10.07, 1.86], [4.39, 10.62, 7.24], [5.87, 3.71, 6.55], [7.23, 0.78, 1.06], [11.01, 6.26, 2.4], [5.15, 1.36, 5.57], [5.26, 1.76, 8.16], [9.86, 4.77, 0.4], [7.51, 9.68, 5.25], [5.03, 8.62, 0.37], [8.92, 9.01, 7.31], [5.55, 6.54, 10.2], [4.06, 8.73, 3.96], [4.34, 8.04, 6.4], [1.65, 10.04, 3.98], [6.09, 4.23, 9.07], [8.42, 8.14, 3.35], [7.74, 2.47, 8.12], [1.52, 8.83, 10.33], [3.93, 4.4, 10.62]], "Si": [[0.53, 7.51, 3.03], [4.79, 9.07, 7.58], [2.14, 2.37, 8.18], [4.5, 7.76, 10.43], [4.45, 0.93, 6.99], [4.91, 5.19, 9.58], [3.29, 4.73, 4.06], [4.77, 10.0, 1.14], [8.94, 8.6, 11.26], [4.63, 7.52, 4.88], [7.41, 10.62, 1.77], [10.42, 6.21, 0.88], [9.42, 7.99, 8.44], [2.77, 9.18, 3.1], [6.23, 0.86, 11.07], [1.08, 5.86, 5.54], [7.58, 9.75, 6.86], [2.01, 3.33, 1.85], [1.63, 7.21, 10.45], [8.45, 3.78, 4.53], [2.41, 5.54, 8.05], [5.63, 2.88, 5.17], [9.49, 5.7, 6.51], [10.79, 2.05, 3.06], [0.13, 9.56, 9.98], [7.99, 0.91, 8.48], [8.66, 9.56, 4.14], [10.96, 1.16, 9.19], [6.25, 3.07, 7.98], [0.04, 10.22, 3.72]]}}, "density": {"method": "The volume that VASP's r²SCAN+rVV10 gave after the learned potential's quench.", "known_error": "It was 4% from the measured density (root mean square) in 45 oxide glasses and dense films.", "g_per_cm3": 2.44}, "thermal_conductivity": {"method": "Calculated by the harmonic theory of Allen and Feldman, in r²SCAN+rVV10 without spin, by our plane-wave PAW DFT code. That relaxed the cell's atoms again at its volume, to 0.003 eV/Å, and found its force constants by perturbation theory, at 500 eV and Γ. They were interpolated to 4×4×4 wavevectors, with the long-ranged forces of the Born charges. A mode's diffusivity sums its couplings to the others by the heat flux, and we gave that sum's delta function a Gaussian's standard deviation of 1.5 meV, which is four spacings of the lower half of the modes. The modes have Bose–Einstein statistics, and the structure is frozen at every temperature. Anharmonicity, the long free paths of sound waves, any electrons' heat and a film's interfaces are left out.", "known_error": "It usually reads low, and it failed its check on films. For about 55 bulk oxide glasses at room temperature, it gave a median 0.8 of the measured value, and 0.65 to 1.1 for eight in ten. About a quarter of those were measured as diffusivities, which we multiplied by our own heat capacities. For 19 oxide and nitride films the median was 0.8 too, but that range was 0.5 to 1.6, and it predicted the changes between one laboratory's films no better than assuming none. In–Zn and In–Ga–Zn oxides read 0.45 to 0.75, and no oxide of Hf or Zr could be checked. Other temperatures are nearly unchecked, and the cold values can be much lower still, as Si₃N₄'s was at 100 K.", "at_300_k_w_per_m_k": 0.89, "along_x_y_and_z_at_300_k_w_per_m_k": [0.922, 0.931, 0.819], "by_temperature_w_per_m_k": {"100 K": 0.452, "150 K": 0.624, "200 K": 0.741, "250 K": 0.826, "300 K": 0.89, "400 K": 0.98, "500 K": 1.04, "600 K": 1.08}}, "dielectric_response": {"method": "Perturbation theory in r²SCAN+rVV10 by our DFT code, on a shifted 2×2×2 mesh, with the ions' part from the harmonic modes at Γ. One soft mode can dominate that part in a cell.", "known_error": "These weren't themselves checked against measurements. In 356 oxide cells both constants were a median 2% above those of a method in VASP, whose static constant erred by about 25% against measured oxides. That one was 1.6 to 1.8 times too high for five of nine films with much La or Zr, and only 0.4 to 0.6 of the four highest measured constants, those of Nb₂O₅, SrTa₂O₆, LaLuO₃ and a bismuth borate.", "electronic_dielectric_constant": 2.22, "static_dielectric_constant": 3.96, "mean_born_charges_e": {"Ge": 3.13, "O": -1.6, "Si": 3.2}}, "run_times": ["r²SCAN+rVV10 relaxation, perturbation theory with a field and Allen–Feldman sums in our DFT code (99 atoms): 419 s on 16 vCPUs (AMD EPYC)."]}